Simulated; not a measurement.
{"formula": "Hf2CuAl", "space_group": "P4/mmm", "property": "relaxed structure and formation energy", "method": {"name": "r²SCAN", "program": "dft", "known_error": "On alloys and other crystals with few anions or none in our tests, it missed measured formation enthalpies by 0.05 eV per atom and volumes by 1.5% on average. Its competing phases and elements may have used any of our builds. Put on one zero, their energies agreed within 0.13 meV per atom in nine of ten, but about one magnetic run in fifty ended in another state."}, "notes": ["A learned potential took the relaxation's first steps, and DFT finished it. No distortion of lower symmetry was looked for, except any that an order of spins or orbitals brings, so the crystal may be unstable against one.", "The values with spin–orbit coupling rest on a further run, with no atom moved. All the others leave it out.", "The hull is built from a list of measured and predicted phases of these elements, in the same method. Most of those were relaxed by a learned potential and then loosely by DFT, which in a few left the potential's cell as it was.", "In our tests the cohesive energies of 22 transition metals missed by 0.4 eV per atom on average, and a compound carries its elements' errors in proportion.", "The states at the Fermi level are averaged over about 0.1 eV.", "The formation energy is relative to hcp Hf, fcc Cu and fcc Al.", "Our list of phases has no other structure of this formula, so none was compared."], "structure": {"cell": {"a": 3.026, "c": 7.64}, "sites": [["Hf", "2g", 0, 0, 0.236], ["Cu", "1c", 0.5, 0.5, 0], ["Al", "1d", 0.5, 0.5, 0.5]], "relaxed_in": "r²SCAN", "before_relaxation": {"source": "a calculated one from the Alexandria database", "space_group": "P4/mmm", "cell": {"a": 3.054, "c": 7.631}, "sites": [["Hf", "2g", 0, 0, 0.2363], ["Cu", "1c", 0.5, 0.5, 0], ["Al", "1d", 0.5, 0.5, 0.5]]}}, "values": {"formation_energy_eV_per_atom": -0.245, "energy_above_hull_meV_per_atom": 105, "cohesive_energy_eV_per_atom": 5.3, "band_gap_eV": 0.0, "states_at_fermi_level_per_eV_per_atom": 0.63, "unenhanced_sommerfeld_coefficient_mJ_per_K2_per_mol_of_atoms": 1.48, "density_g_per_cm3": 10.62, "volume_Å3_per_atom": 17.49, "magnetic_order": "none", "formation_energy_with_spin_orbit_eV_per_atom": -0.246, "band_gap_with_spin_orbit_eV": 0.0, "states_at_fermi_level_with_spin_orbit_per_eV_per_atom": 0.6, "dimensions_of_bonding": 3, "is_polar": false, "nearest_neighbours_Å": {"Hf–Cu": 2.8, "Hf–Al": 2.94}, "neighbours": {"Hf": "4 Cu at 2.80 Å, 4 Al at 2.94 Å and 4 Hf at 3.03 Å [cuboctahedron]", "Cu": "8 Hf at 2.80 Å and 4 Cu at 3.03 Å [cuboctahedron]", "Al": "8 Hf at 2.94 Å and 4 Al at 3.03 Å [cuboctahedron]"}, "shortest_distances_of_other_pairs_Å": {"Cu–Al": 3.82}, "lowest_mixture_of_other_formulas": [{"formula": "HfCuAl", "space_group": "P-62m", "share_of_atoms": 0.429, "formation_energy_eV_per_atom": -0.441, "structure_is_from": "Alexandria"}, {"formula": "Hf2Cu", "space_group": "I4/mmm", "share_of_atoms": 0.321, "formation_energy_eV_per_atom": -0.153, "structure_is_from": "the Materials Project"}, {"formula": "Hf4Al3", "space_group": "P6/mmm", "share_of_atoms": 0.25, "formation_energy_eV_per_atom": -0.446, "structure_is_from": "the Materials Project"}], "energy_above_that_mixture_meV_per_atom": 105}, "notes_on_the_results": {"notes": ["No lower state came from starting with parallel or opposed spins. The first, coarse run had moments, which died in the relaxation."]}, "run_times": {"relaxation_and_ground_state": ["The learned potential PET-MAD, first guess at the structure, which DFT may not use (4 atoms): 10 s on 4 vCPUs (AMD EPYC).", "r²SCAN single point, 12 runs: from 6 s (4 atoms, 486 k-points, light settings) to 28 s (8 atoms, 256 k-points, spin-polarised, light settings) on 4 vCPUs (Intel Xeon), summing to 2.8 min.", "r²SCAN relaxation, 2 runs (4 atoms, 576 k-points, spin-polarised, 6 steps): 19 to 32 s each on 4 vCPUs (Intel Xeon).", "r²SCAN relaxation (4 atoms, 2,904 k-points, 5 steps): 18 s on 16 vCPUs (Intel Xeon).", "r²SCAN single point with band energies (4 atoms, 648 k-points, bands at 270 k-points): 13 s on 4 vCPUs (Intel Xeon).", "r²SCAN single point with density of states (4 atoms, 2,000 k-points): 18 s on 4 vCPUs (Intel Xeon).", "r²SCAN+SOC single point with density of states (4 atoms, 2,000 k-points): 18 s on 16 vCPUs (Intel Xeon).", "Together these used 27 vCPU-minutes."]}}